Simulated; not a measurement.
{"formula": "UFeGa", "space_group": "P-62m", "property": "optical response and colour of a metal", "method": {"name": "r²SCAN", "program": "dft", "known_error": "In our tests on 21 metals, its reflectance near 633 nm missed the measured one by 4 percentage points in the median, but by 19 to 28 in copper, TiN and AuAl₂, and in an earlier test by 38 in VN."}, "notes": ["The spectrum is that of independent particles, without local fields or spin–orbit coupling. The free electrons' damping isn't calculated, but taken as 0.1 eV. The transitions between bands are smeared by 0.1 eV, and their lifetimes, which would smooth peaks and dips, are left out.", "A reflectance is a flat surface's at normal incidence, and the colour is that of its mirror reflection in daylight. They and ε are means over polarisations. The film is free-standing and has that mean ε, and the sunlight is AM1.5G. The sphere is far smaller than the wavelength, and a value for a range is a mean over photon energy.", "These are the figures of the magnetic order that is given, and can change much with that order. The plasma energy and colour can be far off if the moments are false. Correlation, which makes the electrons of a narrow f band heavier, is left out, so the real plasma energies are probably lower. Its magnetic order, with its orbitals, has less symmetry than the structure, and so adds to any difference between polarisations. Domains, or warmth, would average that part out. r²SCAN misplaces the f levels of uranium, so the transitions from or to them are unreliable.", "The lowest plasmon is taken as the first energy at which ε₁ rises through zero with an ε₂ under 2, or under 5 if that zero is sharp. The strongest peak of energy loss can lie far higher. Over 8 eV ε₁ often grazes zero, so the plasmon can be many eV wide, and another zero could have counted. Its energy hasn't been tested against measurement.", "The remaining notes are on the crystal's structure and ground state.", "A real form can lie above another if it is made at high pressure or temperature. DFT can also misrank two forms, as r²SCAN puts rutile above anatase, and hcp Co above bcc.", "r²SCAN puts the magnetic metals Cr, Fe and Co too low in energy beside many of their compounds, so one that has been made can seem unstable, most of all where that element is among its competing phases.", "A partly filled 5f shell has several states in r²SCAN, and a calculation can end in one that is up to 0.1 eV per atom above the lowest, with another gap and another ranking of the magnetic orders. In our tests, r²SCAN's volumes for metals with moments on uranium ran from 4% too small to 7% too large.", "DFT can miss strong correlation in the 5f bands of uranium, so the real states at the Fermi level may be quite different.", "r²SCAN can give a metal moments that are too large, or that the real one lacks, and can choose the wrong order."], "caution": "The crystal's structure or ground state is in some doubt; see the notes after the results.", "values": {"unscreened_plasma_energy_of_free_electrons_eV": 3.11, "least_unscreened_plasma_energy_over_polarisations_eV": 2.74, "polarisation_of_plasmon_and_onset": "along c", "lowest_plasmon_eV": 15.56, "interband_onset_eV": null, "reflectance_percent": {"450 nm": 54, "550 nm": 58, "633 nm": 59, "650 nm": 59}, "permittivity_at_633_nm": {"ε1": -1.4, "ε2": 26}, "interband_ε2": {"0.5 eV": 76, "0.75 eV": 60, "1 eV": 42, "1.25 eV": 36, "1.5 eV": 33, "2 eV": 25, "3 eV": 15, "5 eV": 11}, "plasmonic_quality_−ε1/ε2_at_633_nm": 0.06, "colour_CIELAB": {"L*": 81, "a*": 0, "b*": 4, "C*": 4}, "sunlight_absorbed_by_an_opaque_piece_percent": 40, "daylight_through_a_10_nm_film_percent": 19, "width_of_hyperbolic_range_eV": 0.0, "absorption_of_a_small_sphere_in_water_um2_per_um3": {"400 to 700 nm": 14, "700 to 1350 nm": 4.1}, "mean_interband_ε2_from_800_to_2500_nm": 47}, "structure": {"cell": {"a": 6.574, "c": 4.136}, "sites": [["U", "3f", 0.4301, 0, 0], ["Fe", "1a", 0, 0, 0], ["Fe", "2d", "1/3", "2/3", 0.5], ["Ga", "3g", 0.7661, 0, 0.5]], "relaxed_in": "r²SCAN", "starting_structure": "a calculated one from the Materials Project"}, "ground_state": {"method": "r²SCAN", "program": "dft", "energy_above_hull_meV_per_atom": 132, "magnetic_order": "ferrimagnetic"}, "notes_on_the_results": {"notes": ["The free electrons' plasma energy is 3.11 eV (2.8 across c and 3.7 along c). The plasmon is given for light polarised along c, where the crystal conducts best. That polarisation's ε₁ first rises through zero at 1.16 eV, but with an ε₂ of 35 that is too damped to count as a plasmon. The lowest zero that is sharp, or has little loss, is the plasmon at 15.56 eV.", "For light polarised along c, the ε₂ of the transitions between bands is already over 1 at 0.3 eV, the lowest energy that is looked at, so no onset is given. A clear window, in which it stays under 1 just above the plasmon, is looked for only where the plasmon lies under 5 eV.", "The absorption of a small sphere of it in water has no strong, clear peak between 0.5 and 5 eV, but rises to 49 μm² per μm³ by 5 eV. The sphere's plasmon needs ε₁ near −3.5 and a small ε₂.", "From 3.34 eV to 4.52 eV, ε₁ is negative for one polarisation and positive for another, and that is the widest of several such stretches. But to count as hyperbolic it has to be larger in size than ε₂ in both, and no such range is 0.05 eV wide. Within that stretch it comes nearest at 4.36 eV, where ε is −2.0 + 14i across c and 1.2 + 12i along c.", "The remaining notes are on the crystal's structure and ground state.", "The crystal lies 132 meV per atom above another structure of this formula, one from Alexandria in space group C2/m.", "The ground state's moments on uranium are the spins alone, without the orbital moments that spin–orbit coupling brings. The real moments on uranium, and their order, may be quite different, and in many such metals they vanish.", "In its magnetic order, a distortion strains the crystal by up to 0.5% and shifts atoms by up to 0.06 Å, which is averaged out in the structure that is given."]}, "run_times": {"this_property": ["r²SCAN single point with independent-particle optics (9 atoms, 576 k-points, 98 empty bands, spin-polarised): 2.9 h on 16 vCPUs (AMD EPYC)."]}}